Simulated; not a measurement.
{"formula": "HgNp2Cl6", "space_group": "C2/m", "property": "band gap", "method": {"name": "HSE06, without phonons or spin–orbit coupling", "program": "dft", "known_error": "We have no test on such magnets, and in our tests on four magnetic dioxides of actinides HSE06 missed the measured gap by 0.3 eV on average."}, "notes": ["Whether the gap is direct is judged in the zone of the magnetic cell, which is twice as large as the crystal's primitive cell and folds its bands.", "Spin–orbit coupling, which is left out, splits a partly filled f shell, and may change this gap markedly.", "The remaining notes are on the crystal's structure and ground state.", "A partly filled 5f shell has several states in r²SCAN, and a calculation can end in one that is up to 0.1 eV per atom above the lowest, with another gap and another ranking of the magnetic orders. An order of the 5f electrons can distort a crystal far more here than it really does: in our tests it strained a cubic one by 3.5%.", "The ground state's moments on neptunium are the spins alone, without the orbital moments that spin–orbit coupling brings. The real moments on neptunium, and their order, may be quite different, or they may vanish.", "r²SCAN puts the filled 5f levels of neptunium too high and the empty ones too low, so the real gap may be much wider than r²SCAN's, as it was by 1.5 to 2 eV in our tests of three dioxides.", "r²SCAN+rVV10 can choose the wrong magnetic order, or give one to a crystal that really has none."], "structure": {"cell": {"a": 8.218, "b": 11.258, "c": 6.436, "beta": 100.46}, "sites": [["Hg", "2a", 0, 0, 0], ["Np", "4h", 0, 0.3114, 0.5], ["Cl", "4i", 0.3944, 0, 0.2419], ["Cl", "8j", 0.2468, 0.3143, 0.2583]], "relaxed_in": "r²SCAN+rVV10", "starting_structure": "a calculated one from the Alexandria database"}, "values": {"band_gap_eV": 3.48, "gap_type": "direct", "least_direct_gap_eV": 3.48, "band_gap_with_spin_orbit_eV": null}, "ground_state": {"method": "r²SCAN+rVV10", "program": "dft", "energy_above_hull_meV_per_atom": 210, "band_gap_eV": 1.87, "band_gap_with_spin_orbit_eV": 1.15, "magnetic_order": "antiferromagnetic"}, "notes_on_the_results": {"notes": ["HSE06 with spin–orbit coupling isn't set up here for magnets. The change that the coupling makes in r²SCAN+rVV10 would leave a gap of 2.76 eV, but what it does to this partly filled shell there needn't hold in HSE06.", "The remaining notes are on the crystal's structure and ground state.", "The crystal's relaxation began in space group P-31m with 9 atoms in the primitive cell, and didn't keep that symmetry."]}, "run_times": {"this_property": ["HSE06 single point with band energies, 2 runs (18 atoms, 20 k-points, bands at 7 k-points, spin-polarised): 13 to 16 min each on 32 vCPUs (Intel Xeon).", "PBEsol+U single point, 2 runs (18 atoms, 6 k-points, spin-polarised): 31 to 83 s each on 4 vCPUs (Intel Xeon).", "PBEsol+U single point (18 atoms, 6 k-points, spin-polarised): 77 s on 16 vCPUs (Intel Xeon).", "PBEsol+U search for the lowest filling of the orbitals (18 atoms, 6 k-points, spin-polarised, light settings): 6.5 min on 4 vCPUs (Intel Xeon).", "Together these used 16 vCPU-hours."]}}